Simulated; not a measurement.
{"formula": "Pt2InTe3", "space_group": "P-3m1", "property": "Bader charges", "method": {"name": "r²SCAN+rVV10, with Bader's analysis of the density", "program": "our DFT code", "known_error": "In our tests on over 100 crystals, our DFT code's and VASP's mean charges of an element differed by 0.01 e in the median, and by about 0.3 e at most, in perchlorates, where our DFT code's match a calculation with all the electrons."}, "notes": ["Sites are numbered by element in the order of the structure's list, and are given only where an element's atoms differ by 0.05 e or more.", "A Bader charge is not an oxidation state: in a salt it's usually smaller, and in an alloy it also counts how the atoms share the space.", "Our own script averages the atoms' charges, and gives any maximum of the density on a bond between two like atoms of a non-metal or metalloid to those atoms.", "Electrons between the atoms, as in an electride, count as an atom's unless the density has a maximum there.", "The values leave out spin–orbit coupling."], "structure": {"cell": {"a": 7.975, "c": 5.403}, "sites": [["Pt", "1a", 0, 0, 0], ["Pt", "3e", 0.5, 0, 0], ["In", "2d", "1/3", "2/3", 0.2977], ["Te", "6i", 0.1706, 0.8294, 0.7497]], "relaxed_in": "r²SCAN+rVV10", "starting_structure": "a calculated one, made by putting other elements into a structure from the Materials Project or the Crystallography Open Database and relaxing it with the learned potential PET-OMat"}, "values": {"mean_charges_e": {"Pt": -0.59, "In": 0.7, "Te": 0.16}, "charges_of_unlike_sites_e": {"Pt1": -0.42, "Pt2": -0.65}, "mean_basin_volumes_Å3": {"Pt": 22.2, "In": 22.1, "Te": 27.4}}, "ground_state": {"method": "r²SCAN+rVV10", "program": "our DFT code", "energy_above_hull_meV_per_atom": 1, "magnetic_order": "none"}, "run_times": {"this_property": ["Our DFT code, r²SCAN+rVV10 single point with Bader charges (12 atoms, 432 k-points): 15 s on 16 vCPUs (AMD EPYC)."]}}